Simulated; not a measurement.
{"formula": "TbScO3", "space_group": "Pnma", "property": "relaxed structure and ground state", "method": {"name": "PBE+D3", "program": "our DFT code", "in_general": "The crystal is relaxed with density functional theory in our DFT code, a plane-wave PAW code, using PBE+D3, with spin. That is PBE, a GGA functional, with the D3(BJ) correction for dispersion forces. DFT starts from a learned potential's guess (PET-MAD or PET-OMat) where that lies near the starting structure, and from the starting structure too where the guess goes far. A few collinear magnetic orders are tried wherever a moment survives, and the relaxation keeps the starting symmetry unless such an order lowers it. All this is at 0 K, for perfectly ordered crystals, without zero-point energy, spin–orbit coupling or a Hubbard U.", "caveats": ["Holding 4f in the core can leave false steps in formation energy against La and Lu, which keep it in the valence. We haven't measured them in PBE+D3. A frozen 4f shell overstates the lanthanides' contraction. In our r²SCAN tests against measured cells, insulators' volumes were typically 2% too large with Pr or Nd and 1 to 2% too small with Dy to Tm, against 0.5% too large with Y, La or Lu.", "Tb's filled 4f level can really lie above the anions' bands, and narrow the gap greatly. Tb₂O₃'s measured optical gap is 3.8 eV (quoted by Gillen et al., arXiv:1208.0503), while in our test HSE06 gave 5.1 with that shell frozen.", "Our PAW files hold the 4f electrons of Tb in the core, as those of a trivalent ion, so its 4f moments and levels are left out unless a method treats that shell by name."]}, "notes": ["Tb is calculated as trivalent, with its 4f electrons held in the core, so their moment and levels are left out. Its PAW file is pslibrary's, regenerated by Quantum ESPRESSO 7.5's atomic code with an added f projector that was set by agreement with VASP."], "structure": {"cell": {"a": 5.729, "b": 7.915, "c": 5.435}, "sites": [["Tb", "4c", 0.0629, 0.25, 0.4804], ["Sc", "4a", 0, 0, 0], ["O", "4c", 0.4465, 0.25, 0.627], ["O", "8d", 0.1943, 0.5662, 0.6915]], "relaxed_in": "PBE+D3", "starting_structure": "a measured one from the Crystallography Open Database", "before_relaxation": {"space_group": "Pnma", "cell": {"a": 5.729, "b": 7.917, "c": 5.465}, "sites": [["Tb", "4c", 0.0595, 0.25, 0.4836], ["Sc", "4a", 0, 0, 0], ["O", "4c", 0.4449, 0.25, 0.6202], ["O", "8d", 0.2007, 0.5564, 0.6918]]}}, "values": {"volume_Å3_per_atom": 12.32, "density_g_per_cm3": 6.79, "formation_energy_eV_per_atom": -3.624, "band_gap_eV": 4.52, "least_direct_gap_eV": 4.52, "magnetic_order_without_4f_moments": "none"}, "measured": ["Measured at an unlisted temperature: a = 5.729 Å, b = 7.917 Å and c = 5.465 Å (Liferovich and Mitchell, Journal of Solid State Chemistry 177, 2188, 2004; COD 1534045). The relaxed volume is 0.6% smaller. In the measured cell, the relaxed fractional coordinates put every atom within 0.09 Å of its measured place."], "notes_on_the_results": {"notes": ["Relaxed TbScO₃: space group Pnma, 20 atoms in the primitive cell, 12.32 Å³ per atom, 6.79 g/cm³", "Neighbours: Tb has 8 O at 2.24 to 2.85 Å [1 more O at 3.37 Å]. Sc has 6 O (2 at 2.08, 2 at 2.10 and 2 at 2.12 Å) [ScO₆ octahedron]. O1 has 2 Sc at 2.12 Å and 2 Tb at 2.24 and 2.34 Å. O2 has 2 Sc at 2.08 and 2.10 Å and 3 Tb (1 at 2.27, 1 at 2.55 and 1 at 2.85 Å). The shortest Tb–Sc distance is 3.19 Å, Tb–Tb 3.81 Å and Sc–Sc 3.95 Å.", "Formation energy: −3.624 eV per atom, from hcp Tb (space group P6_3/mmc), hcp Sc (space group P6_3/mmc) and O₂ molecules.", "Holding 4f in the core can leave false steps in formation energy against La and Lu, which keep it in the valence. We haven't measured them in PBE+D3. A frozen 4f shell overstates the lanthanides' contraction. In our r²SCAN tests against measured cells, insulators' volumes were typically 2% too large with Pr or Nd and 1 to 2% too small with Dy to Tm, against 0.5% too large with Y, La or Lu. Tb's filled 4f level can really lie above the anions' bands, and narrow the gap greatly. Tb₂O₃'s measured optical gap is 3.8 eV (quoted by Gillen et al., arXiv:1208.0503), while in our test HSE06 gave 5.1 with that shell frozen.", "Magnetism: no moments survive from a start with parallel spins. Tb's 4f moment is left out, since its 4f electrons are held in the core.", "Band gap (PBE+D3): 4.52 eV, direct, at Γ."]}, "run_times": {"this_calculation": ["Our DFT code, PBE+D3 single point, 2 runs (20 atoms): 10 s (36 k-points, spin-polarised) and 10 s (150 k-points) on 4 vCPUs (AMD EPYC).", "Our DFT code, PBE+D3 relaxation (20 atoms, 36 k-points, 7 steps): 26 s on 4 vCPUs (AMD EPYC).", "Our DFT code, PBE+D3 single point with band energies, 2 runs (20 atoms, 36 k-points): 4 s (bands at 4 k-points) and 13 s (bands at 70 k-points) on 4 vCPUs (AMD EPYC).", "s-dftd3, D3 dispersion energies at several volumes (20 atoms): 2 s on 4 vCPUs (AMD EPYC).", "Together these used 4.3 vCPU-minutes."]}}